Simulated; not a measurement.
{"formula": "BaGe(AsO4)2", "space_group": "C2/m", "property": "infrared spectrum", "method": {"name": "r²SCAN, from the harmonic vibrations at Γ and the Born charges", "program": "dft", "known_error": "In our tests of r²SCAN on 200 measured infrared and Raman lines of 41 crystals, half of the frequencies were within 1.6% and nine in ten within 7%, soft ones worst, but no intensity was compared with a measurement."}, "notes": ["By symmetry, the optical modes are 9Ag + 6Bg, seen in Raman spectra alone; and 7Au + 11Bu, seen in infrared spectra alone.", "Only a few kinds of bond are examined in naming a mode's motion, so it may also stretch others.", "The lines are at their harmonic, transverse frequencies. Stability away from Γ wasn't calculated. Intensities are areas, averaged over directions and for a mole of the formula as it's written. A relative one has the largest as 100, and is null where symmetry forbids the line. Brackets give the direction of the field that is absorbed. Only the main shares of the kinetic energy are given.", "The remaining notes are on the crystal's structure and ground state.", "The gap in r²SCAN is typically 20 to 30% too narrow, by our tests."], "values": {"infrared_active_lines": 18, "strongest_line_cm-1": 762, "its_intensity_km_per_mol": 1637, "total_intensity_km_per_mol": 7300, "highest_polar_longitudinal_frequency_cm-1": 965, "lines": [{"frequency_cm-1": 66, "symmetry": "Au (∥ b)", "relative_intensity": 5, "raman_active": false, "kinetic_energy": "Ba 69%, O 16%"}, {"frequency_cm-1": 75, "symmetry": "Bu (⊥ b)", "relative_intensity": 2, "raman_active": false, "kinetic_energy": "Ba 71%"}, {"frequency_cm-1": 123, "symmetry": "Bg", "relative_intensity": null, "raman_active": true, "kinetic_energy": "O 99%"}, {"frequency_cm-1": 137, "symmetry": "Bu (⊥ b)", "relative_intensity": 9, "raman_active": false, "kinetic_energy": "Ba 67%, O 16%, As 15%"}, {"frequency_cm-1": 146, "symmetry": "Ag", "relative_intensity": null, "raman_active": true, "kinetic_energy": "As 58%, O 42%"}, {"frequency_cm-1": 158, "symmetry": "Bg", "relative_intensity": null, "raman_active": true, "kinetic_energy": "O 50%, As 50%"}, {"frequency_cm-1": 162, "symmetry": "Au (∥ b)", "relative_intensity": 4, "raman_active": false, "kinetic_energy": "O 84%"}, {"frequency_cm-1": 197, "symmetry": "Ag", "relative_intensity": null, "raman_active": true, "kinetic_energy": "As 51%, O 49%"}, {"frequency_cm-1": 212, "symmetry": "Bu (⊥ b)", "relative_intensity": 7, "raman_active": false, "kinetic_energy": "O 74%, Ge 20%"}, {"frequency_cm-1": 219, "symmetry": "Au (∥ b)", "relative_intensity": 5, "raman_active": false, "kinetic_energy": "O 98%"}, {"frequency_cm-1": 271, "symmetry": "Bu (⊥ b)", "relative_intensity": 19, "raman_active": false, "kinetic_energy": "Ge 65%, As 17%, O 17%"}, {"frequency_cm-1": 275, "symmetry": "Bg", "relative_intensity": null, "raman_active": true, "kinetic_energy": "O 90%"}, {"frequency_cm-1": 279, "symmetry": "Au (∥ b)", "relative_intensity": 54, "raman_active": false, "kinetic_energy": "O 62%, Ge 38%"}, {"frequency_cm-1": 324, "symmetry": "Ag", "relative_intensity": null, "raman_active": true, "kinetic_energy": "O 73%, As 27%"}, {"frequency_cm-1": 335, "symmetry": "Bu (⊥ b)", "relative_intensity": 12, "raman_active": false, "kinetic_energy": "O 90%"}, {"frequency_cm-1": 348, "symmetry": "Bu (⊥ b)", "relative_intensity": 11, "raman_active": false, "kinetic_energy": "O 37%, As 33%, Ge 30%"}, {"frequency_cm-1": 359, "symmetry": "Au (∥ b)", "relative_intensity": 2, "raman_active": false, "kinetic_energy": "O 43%, As 36%, Ge 21%"}, {"frequency_cm-1": 383, "symmetry": "Ag", "relative_intensity": null, "raman_active": true, "kinetic_energy": "O 86%"}, {"frequency_cm-1": 402, "symmetry": "Bg", "relative_intensity": null, "raman_active": true, "kinetic_energy": "O 76%, As 24%"}, {"frequency_cm-1": 419, "symmetry": "Ag", "relative_intensity": null, "raman_active": true, "kinetic_energy": "O 94%"}, {"frequency_cm-1": 446, "symmetry": "Bg", "relative_intensity": null, "raman_active": true, "kinetic_energy": "O 99%"}, {"frequency_cm-1": 447, "symmetry": "Bu (⊥ b)", "relative_intensity": 34, "raman_active": false, "kinetic_energy": "O 70%, Ge 27%"}, {"frequency_cm-1": 482, "symmetry": "Au (∥ b)", "relative_intensity": 0, "raman_active": false, "kinetic_energy": "O 86%"}, {"frequency_cm-1": 546, "symmetry": "Bu (⊥ b)", "relative_intensity": 40, "raman_active": false, "kinetic_energy": "O 68%, As 18%"}, {"frequency_cm-1": 558, "symmetry": "Ag", "relative_intensity": null, "raman_active": true, "kinetic_energy": "O 92%"}, {"frequency_cm-1": 741, "symmetry": "Bg", "relative_intensity": null, "raman_active": true, "kinetic_energy": "O 85%", "motion": "stretches As–O"}, {"frequency_cm-1": 762, "symmetry": "Au (∥ b)", "relative_intensity": 100, "raman_active": false, "kinetic_energy": "O 85%, As 15%", "motion": "stretches As–O"}, {"frequency_cm-1": 796, "symmetry": "Ag", "relative_intensity": null, "raman_active": true, "kinetic_energy": "O 86%", "motion": "stretches As–O"}, {"frequency_cm-1": 827, "symmetry": "Bu (⊥ b)", "relative_intensity": 73, "raman_active": false, "kinetic_energy": "O 87%", "motion": "stretches As–O"}, {"frequency_cm-1": 869, "symmetry": "Bu (⊥ b)", "relative_intensity": 22, "raman_active": false, "kinetic_energy": "O 87%", "motion": "stretches As–O"}, {"frequency_cm-1": 885, "symmetry": "Ag", "relative_intensity": null, "raman_active": true, "kinetic_energy": "O 93%", "motion": "stretches As–O"}, {"frequency_cm-1": 905, "symmetry": "Bu (⊥ b)", "relative_intensity": 48, "raman_active": false, "kinetic_energy": "O 93%", "motion": "stretches As–O"}, {"frequency_cm-1": 934, "symmetry": "Ag", "relative_intensity": null, "raman_active": true, "kinetic_energy": "O 85%, As 15%", "motion": "stretches As–O"}]}, "structure": {"cell": {"a": 8.107, "b": 5.324, "c": 7.814, "beta": 94.98}, "sites": [["Ba", "2a", 0, 0, 0], ["Ge", "2c", 0, 0, 0.5], ["As", "4i", 0.3712, 0, 0.6936], ["O", "4i", 0.2284, 0, 0.5246], ["O", "4i", 0.3149, 0, 0.8929], ["O", "8j", 0.0047, 0.2426, 0.3223]], "relaxed_in": "r²SCAN", "starting_structure": "a calculated one from the Materials Project"}, "ground_state": {"method": "r²SCAN", "program": "dft", "energy_above_hull_meV_per_atom": 0, "magnetic_order": "none"}, "notes_on_the_results": {"notes": ["The Born charges, as means over directions and each element's atoms, are 2.76 for Ba, 4.34 for Ge, 3.55 for As and −1.77 for O. A line's dipole needn't follow from the mean Born charges, since their principal values run from −2.96 to −1.11 for O."]}, "run_times": {"this_property": ["r²SCAN DFPT Γ-point phonons, permittivity and Born charges with their ground state (12 atoms, 63 k-points, further k-points of its own for the field's response): 18 s on 16 vCPUs (AMD EPYC)."]}}